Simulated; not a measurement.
{"formula": "Nb2AlC", "space_group": "P6_3/mmc", "property": "sound speeds, the Debye temperature, and rough estimates of the thermal conductivity", "method": {"name": "Christoffel's equation for sound, starting from the crystal as relaxed in OFR2", "program": "VASP 6.6.1", "run_in": "OFR2", "by_quantity": ["Debye temperature, longitudinal speed of sound, transverse speed of sound: OFR2, from the elastic constants"], "in_general": "The elastic constants, from strained cells in the ground state's own method, give the speeds and the Debye temperature. Cahill's model gives the conductivity of a glass, and Slack's formula a rough one for the crystal, with no scattering calculated and the anharmonicity guessed from Poisson's ratio. In our test on 51 measured crystals, with r²SCAN's elastic constants, Slack's was typically off by a factor of 2.6, either way. The ground state's own program gives the stresses. Our own scripts fit the elastic constants to them, and apply the published formulas."}, "values": {"longitudinal_sound_speed_of_a_polycrystal_in_km/s": 7.28, "shear_sound_speed_of_a_polycrystal_in_km/s": 4.27, "Debye_mean_of_the_sound_speeds_in_km/s": 4.72, "highest_sound_speed_in_any_direction_in_km/s": 7.54, "lowest_sound_speed_in_any_direction_in_km/s": 3.82, "acoustic_impedance_of_a_polycrystal_in_MRayl": 47.0, "Debye_temperature_from_the_elastic_constants_in_K": 577, "least_lattice_thermal_conductivity_at_300_K_by_Cahill's_model_in_W/(m_K)": 1.2, "lattice_thermal_conductivity_at_300_K_by_Slack's_formula_in_W/(m_K)": null}, "structure": {"cell": {"a": 3.099, "c": 13.895}, "sites": [["Nb", "4f", "1/3", "2/3", 0.59], ["Al", "2c", "1/3", "2/3", 0.25], ["C", "2a", 0, 0, 0]], "relaxed_in": "OFR2", "starting_structure": "a calculated one from the Materials Project"}, "notes_on_the_results": {"notes": ["Sound, from the elastic constants by VASP's OFR2: in a polycrystal 7.28 km/s lengthwise and 4.27 in shear, from a bulk modulus of 186 GPa, a shear modulus of 118 GPa and a density of 6.46 g/cm³. Its acoustic impedance is 47.0 MRayl.", "The three waves' speeds in km/s are 7.06, 4.75 and 4.11 along a; 6.92, 4.75 and 4.75 along c. Over all directions they range from 3.82 to 7.54.", "Debye temperature: 577 K, from a mean speed of 4.72 km/s, which is over the single crystal's directions and weights the slowest waves most.", "Cahill's model gives 1.20 W/(m K) at 300 K for the conductivity that its lattice would have as a glass, which is roughly the least that it could have.", "In OFR2 it is a metal, whose electrons carry and scatter heat, so Slack's estimate is left out."]}, "run_times": {"this_calculation": ["The learned potential PET-OMat, finite-difference Hessian to precondition DFT's relaxation, 4 runs (8 atoms): 6 to 9 s each on 4 vCPUs (AMD EPYC), summing to 29 s.", "VASP, OFR2 relaxation in a fixed cell for the elastic constants, 2 runs (8 atoms, 2,420 k-points, 3 steps): 14 to 15 min each on 16 vCPUs (AMD EPYC).", "VASP, OFR2 relaxation in a fixed cell for the elastic constants, 2 runs (8 atoms, 2,420 k-points, 3 steps): 39 to 40 min each on 32 vCPUs (Intel Xeon).", "Together these used 50 vCPU-hours."]}}